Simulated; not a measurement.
{"material": "NiZn on β-Ga₂O₃(100)", "family": "contacts to zinc oxide and gallium oxide", "design": {"semiconductor": "beta-Ga2O3", "face": "(100)", "contact": "NiZn"}, "name": "NiZn on β-Ga₂O₃(100)", "semiconductor": "beta-Ga2O3", "semiconductor_face": "(100)", "contact": "NiZn", "contact_structure": "relaxed from COD 1538139", "contact_space_group": "P4/mmm", "spin": "none, so any magnetic order is left out", "terminating_element": null, "segregated_element": null, "method": "Periodic cells of alternating semiconductor and contact, each with two interfaces and its own orientation of the contact, which takes the strain. The learned potential PET-MAD chose each cell's endings and arrangement. The DFT code then relaxed all but the semiconductor's middle in r²SCAN (PAW, 480 eV). A barrier joins r²SCAN's Fermi level to the bulk's HSE06 band edges through the electrostatic potential in that middle. It and the interface energy are means of the cell's two interfaces. The interface energy is against the bulk semiconductor and the strained contact, whose strain energy is the learned potential's, at the chemical potentials given, which are in the middle of any range that is left free, and against the pure element for any added atoms. That with no reservoir has each cell at the potentials that favour it least, of those that the two crystals allow. A relaxation has settled once its forces are under 0.12 eV/Å and the next step promises under 0.03 eV, or once they are under 0.35 eV/Å and two steps have gained under 0.03 eV.", "check_against_measurements": {"summary": "This method failed its comparison with measurements on such contacts. Against published electron barriers of 28 contacts on ZnO and β-Ga₂O₃, it was 0.57 eV off (root mean square), and 0.28 eV too low on average. The difference between two contacts was 0.75 eV off, which is worse than the 0.25 eV of predicting none, as it makes barriers vary with the metal far more than measured ones do. Compounds and interface energies are unchecked. That comparison came before the search was made to favour stoichiometric faces, and a rerun of most of its cases was still worse than predicting none. The calculated gaps of ZnO and β-Ga₂O₃ are only 2.50 and 4.19 eV, against a measured 3.35 (as quoted in Allen's thesis, University of Canterbury, 2008) and 4.88 (as quoted by Mock et al., Physical Review B 96, 245205, 2017), so hole barriers are probably too low. So these values are this method's, and aren't known to be a real contact's.", "properties": {}}, "notes": ["with one cell, the barrier is that of the arrangement found, and another search could give a different one", "every interface is clean and at 0 K; the search lets the outer 3 to 4 Å of each crystal mix, which for a reactive metal can take up most or all of the contact, as that may be only 11 Å thick", "the search is short and can miss the lowest arrangement, and the barriers have no image lowering or band bending", "the k-mesh is shifted to leave out the zone's centre, so states at a band's very edge aren't sampled; a negative barrier means that the Fermi level lies in the band, and its size is rough", "in choosing the cells, any more or less O than a stoichiometric face has was priced at whichever end of the semiconductor's range of chemical potentials favours it least"], "caution": "Some of these results are doubtful; see the notes after them.", "electron_barrier_eV": 0.26, "hole_barrier_eV": 3.93, "hse06_band_gap_eV": 4.19, "interface_energy_J_per_m2": 0.4, "interface_energy_with_no_reservoir_J_per_m2": 1.99, "values_are": "means over the cells", "cells_without_a_result": 0, "barrier_standard_error_eV": 0.27, "barrier_standard_error_is": "from the 0.27 eV by which such a contact's cells usually scatter", "chemical_potentials_against_the_elements_eV": {"Ga": -2.61, "O": -1.74, "Ni": -0.25, "Zn": -0.25}, "cells": [{"contact_face": "(001)", "contact_strains_percent": [1.0, -3.4], "area_angstrom2": 35.3, "formula": "Ga30Ni20O48Zn27", "electron_barrier_eV": 0.26, "hole_barrier_eV": 3.93, "interface_energy_J_per_m2": 0.4, "k_mesh": [6, 4, 1], "largest_force_eV_per_angstrom": 0.085, "relaxation_settled": true, "thickest_mixed_layer_angstrom": 0.4, "contact_atoms": 47, "contact_atoms_over_3.6_angstrom_from_the_semiconductors": 35, "structure_from_the_learned_potential": {"lattice_angstrom": [[0.0, 5.808, 0.0], [-6.077, 0.0, 0.0], [-0.906, -2.652, 39.455]], "species": ["Zn", "Zn", "Zn", "Zn", "Zn", "Ni", "Ni", "Ni", "Ni", "Ni", "Zn", "Zn", "Zn", "Zn", "Zn", "O", "O", "O", "O", "Zn", "Ga", "Ga", "Ga", "O", "O", "O", "O", "Ga", "Ga", "Ga", "Ga", "O", "O", "O", "O", "O", "O", "O", "O", "Ga", "Ga", "Ga", "Ga", "O", "O", "O", "O", "Ga", "Ga", "Ga", "Ga", "O", "O", "O", "O", "O", "O", "O", "O", "Ga", "Ga", "Ga", "Ga", "O", "O", "O", "O", "Ga", "Ga", "Ga", "Ga", "O", "O", "O", "O", "O", "O", "O", "O", "Ga", "Ga", "Ga", "Ga", "O", "O", "O", "O", "Ga", "Ga", "Ga", "Zn", "O", "O", "O", "O", "Zn", "Zn", "Zn", "Zn", "Zn", "Ni", "Ni", "Ni", "Ni", "Ni", "Zn", "Zn", "Zn", "Zn", "Zn", "Ni", "Ni", "Ni", "Ni", "Ni", "Zn", "Zn", "Zn", "Zn", "Zn", "Ni", "Ni", "Ni", "Ni", "Ni"], "cartesian_positions_angstrom": [[-2.42, 4.668, -16.487], [-3.65, 1.219, -16.486], [-4.842, 3.546, -16.481], [-1.231, 2.34, -16.481], [-6.074, 0.039, -16.442], [-0.628, 4.037, -14.839], [-5.442, 1.845, -14.84], [-1.9, 0.606, -14.821], [-4.168, 5.276, -14.821], [-3.035, 2.942, -14.763], [-6.072, 0.038, -13.479], [-1.214, 2.265, -13.248], [-4.857, 3.617, -13.248], [-3.735, 1.201, -13.178], [-2.333, 4.683, -13.175], [-4.358, 1.532, -11.191], [-1.716, 4.356, -11.174], [-1.561, 1.699, -11.128], [-4.515, 4.192, -11.108], [-6.08, 2.952, -10.784], [-3.04, 2.942, -10.703], [-1.543, 0.092, -10.112], [-4.529, -0.001, -10.108], [0.001, 0.048, -9.123], [-3.035, 0.069, -9.04], [0.0, 2.902, -8.857], [-3.037, 2.918, -8.854], [-4.576, 2.944, -7.81], [-1.499, 2.948, -7.808], [0.001, 5.775, -7.065], [-3.036, 5.77, -7.05], [-4.559, 4.578, -7.02], [-1.514, 4.577, -7.009], [-1.516, 1.342, -6.904], [-4.558, 1.342, -6.902], [-3.038, 0.155, -5.071], [0.001, 0.155, -5.075], [-3.038, 2.77, -4.931], [0.0, 2.77, -4.931], [-1.519, 1.561, -4.864], [-4.557, 1.561, -4.864], [-3.038, 4.38, -4.054], [0.0, 4.38, -4.054], [-1.519, 4.423, -3.02], [-4.557, 4.423, -3.02], [-1.519, 1.426, -2.931], [-4.557, 1.426, -2.931], [0.0, 1.469, -1.897], [-3.038, 1.469, -1.897], [-1.519, 4.288, -1.087], [-4.557, 4.288, -1.087], [0.0, 3.079, -1.02], [-3.038, 3.079, -1.02], [0.0, 5.69, -0.913], [-3.038, 5.69, -0.913], [-1.519, 4.504, 0.913], [-4.557, 4.504, 0.913], [-1.519, 1.308, 1.02], [-4.557, 1.308, 1.02], [0.0, 0.099, 1.087], [-3.038, 0.099, 1.087], [-1.519, 2.918, 1.897], [-4.557, 2.918, 1.897], [0.0, 2.961, 2.931], [-3.038, 2.961, 2.931], [0.0, 5.772, 3.02], [-3.038, 5.772, 3.02], [-4.557, 0.006, 4.054], [-1.519, 0.006, 4.054], [0.0, 2.826, 4.864], [-3.038, 2.826, 4.864], [-4.557, 1.616, 4.931], [-1.519, 1.616, 4.931], [-4.558, 4.232, 5.075], [-1.519, 4.231, 5.071], [-6.075, 3.045, 6.902], [-3.041, 3.045, 6.904], [-3.043, 5.618, 7.013], [-6.076, 5.617, 7.024], [-1.522, 4.426, 7.05], [-4.559, 4.421, 7.064], [-3.058, 1.44, 7.81], [-6.058, 1.444, 7.812], [-1.521, 1.467, 8.856], [-4.557, 1.485, 8.857], [-1.521, 4.313, 9.041], [-4.557, 4.334, 9.123], [-0.027, 4.386, 10.109], [-3.013, 4.291, 10.113], [-1.518, 1.444, 10.704], [-4.551, 1.429, 10.783], [-0.041, 0.195, 11.106], [-3.0, 2.685, 11.129], [-2.839, 0.028, 11.174], [-0.204, 2.854, 11.189], [-0.813, 3.197, 13.175], [-2.221, 5.521, 13.174], [-3.34, 2.136, 13.24], [-5.775, 0.778, 13.247], [-4.556, 4.362, 13.482], [-1.518, 1.455, 14.761], [-2.649, 3.788, 14.82], [-0.384, 4.928, 14.821], [-3.921, 0.363, 14.838], [-5.183, 2.55, 14.84], [-4.553, 4.36, 16.442], [-5.786, 0.852, 16.481], [-3.321, 2.058, 16.484], [-0.9, 3.18, 16.487], [-2.131, 5.538, 16.487], [-3.95, 0.292, 18.09], [-2.729, 3.785, 18.097], [-1.513, 1.453, 18.111], [-0.298, 4.931, 18.096], [-5.155, 2.615, 18.088], [-3.337, 2.036, 19.724], [-2.12, 5.518, 19.731], [-0.904, 3.197, 19.732], [-5.767, 0.873, 19.728], [-4.554, 4.357, 19.724], [-3.943, 0.291, 21.344], [-2.726, 3.768, 21.358], [-1.506, 1.452, 21.365], [-0.302, 4.937, 21.367], [-5.159, 2.621, 21.358]]}, "structure_relaxed_in_r2scan": {"lattice_angstrom": [[0.0, 5.808, 0.0], [-6.077, 0.0, 0.0], [-0.893, -2.647, 39.557]], "species": ["Zn", "Zn", "Zn", "Zn", "Zn", "Ni", "Ni", "Ni", "Ni", "Ni", "Zn", "Zn", "Zn", "Zn", "Zn", "O", "O", "O", "O", "Zn", "Ga", "Ga", "Ga", "O", "O", "O", "O", "Ga", "Ga", "Ga", "Ga", "O", "O", "O", "O", "O", "O", "O", "O", "Ga", "Ga", "Ga", "Ga", "O", "O", "O", "O", "Ga", "Ga", "Ga", "Ga", "O", "O", "O", "O", "O", "O", "O", "O", "Ga", "Ga", "Ga", "Ga", "O", "O", "O", "O", "Ga", "Ga", "Ga", "Ga", "O", "O", "O", "O", "O", "O", "O", "O", "Ga", "Ga", "Ga", "Ga", "O", "O", "O", "O", "Ga", "Ga", "Ga", "Zn", "O", "O", "O", "O", "Zn", "Zn", "Zn", "Zn", "Zn", "Ni", "Ni", "Ni", "Ni", "Ni", "Zn", "Zn", "Zn", "Zn", "Zn", "Ni", "Ni", "Ni", "Ni", "Ni", "Zn", "Zn", "Zn", "Zn", "Zn", "Ni", "Ni", "Ni", "Ni", "Ni"], "cartesian_positions_angstrom": [[-2.434, 4.655, -16.527], [-3.664, 1.219, -16.527], [-4.856, 3.538, -16.519], [-1.24, 2.333, -16.524], [-6.091, 0.034, -16.49], [-0.639, 4.038, -14.882], [-5.462, 1.832, -14.881], [-1.913, 0.592, -14.865], [-4.187, 5.284, -14.869], [-3.045, 2.936, -14.79], [-6.087, 0.03, -13.509], [-1.224, 2.254, -13.294], [-4.872, 3.615, -13.306], [-3.76, 1.2, -13.203], [-2.339, 4.675, -13.205], [-4.34, 1.527, -11.139], [-1.733, 4.37, -11.127], [-1.548, 1.719, -11.046], [-4.525, 4.181, -11.022], [-6.079, 2.956, -10.784], [-3.039, 2.947, -10.696], [-1.547, 0.102, -10.088], [-4.528, -0.001, -10.083], [-0.001, 0.053, -9.072], [-3.036, 0.07, -8.992], [-0.0, 2.909, -8.824], [-3.037, 2.924, -8.821], [-4.574, 2.95, -7.803], [-1.502, 2.952, -7.801], [-0.0, 5.771, -7.069], [-3.037, 5.766, -7.047], [-4.561, 4.573, -6.965], [-1.515, 4.571, -6.957], [-1.518, 1.344, -6.87], [-4.56, 1.344, -6.869], [-3.038, 0.164, -5.037], [0.001, 0.164, -5.039], [-3.038, 2.77, -4.931], [0.0, 2.77, -4.931], [-1.519, 1.561, -4.864], [-4.557, 1.561, -4.864], [-3.038, 4.38, -4.054], [0.0, 4.38, -4.054], [-1.519, 4.423, -3.02], [-4.557, 4.423, -3.02], [-1.519, 1.426, -2.931], [-4.557, 1.426, -2.931], [0.0, 1.469, -1.897], [-3.038, 1.469, -1.897], [-1.519, 4.288, -1.087], [-4.557, 4.288, -1.087], [0.0, 3.079, -1.02], [-3.038, 3.079, -1.02], [0.0, 5.69, -0.913], [-3.038, 5.69, -0.913], [-1.519, 4.504, 0.913], [-4.557, 4.504, 0.913], [-1.519, 1.308, 1.02], [-4.557, 1.308, 1.02], [0.0, 0.099, 1.087], [-3.038, 0.099, 1.087], [-1.519, 2.918, 1.897], [-4.557, 2.918, 1.897], [0.0, 2.961, 2.931], [-3.038, 2.961, 2.931], [0.0, 5.772, 3.02], [-3.038, 5.772, 3.02], [-4.557, 0.006, 4.054], [-1.519, 0.006, 4.054], [0.0, 2.826, 4.864], [-3.038, 2.826, 4.864], [-4.557, 1.616, 4.931], [-1.519, 1.616, 4.931], [-4.559, 4.222, 5.038], [-1.52, 4.223, 5.036], [-6.075, 3.044, 6.867], [-3.041, 3.044, 6.868], [-3.044, 5.625, 6.954], [-6.075, 5.623, 6.962], [-1.521, 4.43, 7.044], [-4.558, 4.424, 7.067], [-3.057, 1.435, 7.797], [-6.062, 1.437, 7.8], [-1.522, 1.463, 8.818], [-4.558, 1.478, 8.82], [-1.522, 4.317, 8.988], [-4.558, 4.334, 9.068], [-0.03, 4.388, 10.079], [-3.012, 4.286, 10.084], [-1.52, 1.441, 10.692], [-4.556, 1.431, 10.78], [-0.034, 0.206, 11.016], [-3.01, 2.669, 11.043], [-2.826, 0.019, 11.121], [-0.219, 2.86, 11.134], [-0.799, 3.189, 13.196], [-2.22, 5.521, 13.198], [-3.336, 2.135, 13.285], [-5.764, 0.773, 13.298], [-4.549, 4.359, 13.5], [-1.515, 1.453, 14.782], [-2.647, 3.797, 14.856], [-0.372, 4.913, 14.861], [-3.921, 0.351, 14.873], [-5.174, 2.557, 14.872], [-4.546, 4.355, 16.48], [-5.78, 0.851, 16.51], [-3.32, 2.055, 16.515], [-0.896, 3.169, 16.518], [-2.126, 5.541, 16.518], [-3.946, 0.29, 18.132], [-2.724, 3.783, 18.134], [-1.511, 1.452, 18.151], [-0.296, 4.929, 18.13], [-5.155, 2.612, 18.132], [-3.335, 2.034, 19.769], [-2.118, 5.516, 19.778], [-0.902, 3.196, 19.779], [-5.765, 0.871, 19.774], [-4.552, 4.353, 19.768], [-3.943, 0.289, 21.396], [-2.729, 3.766, 21.413], [-1.507, 1.452, 21.415], [-0.298, 4.937, 21.415], [-5.158, 2.62, 21.418]]}}], "notes_on_the_results": {"notes": ["in cell 1 one or more of the contact's atoms have at least four O neighbours, as in their oxide, which the mixed layer's thickness can miss; the barrier is that of this reacted interface", "in cell 1 the two interfaces together hold much more O than the semiconductor's formula gives, as the search could add and remove atoms; a real contact with less O to draw on could have another barrier", "at electron barriers under 0.31 eV the Fermi level is inside r²SCAN's own conduction band, whose electrons may hold the barrier up", "the search could add or remove atoms at the chemical potentials given, as if from a reservoir, and the interface energy includes what that gained; had the two crystals been their only source, with pure elements left over, the same cells would give 1.99 J/m², or less if those elements reacted in turn", "the valence edge is the highest level on the k-mesh, without spin–orbit coupling, so the gap and the hole barrier may be a little over this method's converged values"]}, "run_times": ["structure search with the learned potential PET-MAD, 4 runs (108 to 188 atoms): 444 to 868 s each on 16 vCPUs (AMD EPYC, Intel Xeon).", "r²SCAN relaxation (125 atoms): 153 s on 16 vCPUs (AMD EPYC).", "r²SCAN single point (125 atoms): 462 s on 16 vCPUs (AMD EPYC)."]}